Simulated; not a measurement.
{"formula": "C12H17FN2O3", "space_group": "P-1", "property": "Bader charges", "method": {"name": "r²SCAN+rVV10, with Bader's analysis of the density", "program": "our DFT code", "known_error": "In our tests on over 100 crystals, our DFT code's and VASP's mean charges of an element differed by 0.01 e in the median, and by about 0.3 e at most, in perchlorates, where our DFT code's match a calculation with all the electrons."}, "notes": ["Sites are numbered by element in the order of the structure's list, and are given only where an element's atoms differ by 0.05 e or more.", "A Bader charge is not an oxidation state: in a salt it's usually smaller, and in an alloy it also counts how the atoms share the space.", "Our own script averages the atoms' charges, and gives any maximum of the density on a bond between two like atoms of a non-metal or metalloid to those atoms.", "The remaining notes are on the crystal's structure and ground state.", "In a crystal of molecules, the gap in r²SCAN+rVV10 was typically 35 to 45% narrower than by G₀W₀ in our tests."], "values": {"mean_charges_e": {"C": 0.5, "H": 0.05, "O": -1.21, "N": -1.29, "F": -0.67}, "charges_of_unlike_sites_e": {"C1": 0.03, "C2": 0.03, "C3": 0.03, "C4": 1.96, "C5": 0.04, "C6": 0.45, "C7": 1.52, "C8": 0.03, "C9": 1.38, "C10": 0.59, "C11": -0.01, "C12": 0.01, "H1": 0.0, "H2": 0.54, "H3": 0.0, "H4": -0.02, "H5": 0.0, "H6": 0.2, "H7": 0.0, "H8": -0.02, "H9": 0.02, "H10": -0.02, "H11": 0.08, "H12": 0.01, "H13": 0.07, "H14": -0.03, "H15": -0.01, "H16": 0.01, "H17": 0.01, "N1": -1.32, "N2": -1.27}, "mean_basin_volumes_Å3": {"C": 7.5, "H": 6.5, "O": 16.6, "N": 12.1, "F": 16.2}}, "structure": {"cell": {"a": 5.299, "b": 9.473, "c": 12.088, "alpha": 81.04, "beta": 85.97, "gamma": 80.74}, "sites": [["C", "2i", 0.0273, 0.2887, 0.0375], ["C", "2i", 0.1307, 0.7643, 0.0436], ["C", "2i", 0.1993, 0.1662, 0.1052], ["C", "2i", 0.2533, 0.1852, 0.6143], ["C", "2i", 0.3029, 0.6429, 0.1125], ["C", "2i", 0.3379, 0.8293, 0.4912], ["C", "2i", 0.3435, 0.384, 0.4655], ["C", "2i", 0.3756, 0.2181, 0.1794], ["C", "2i", 0.3955, 0.0272, 0.3475], ["C", "2i", 0.41, 0.701, 0.5528], ["C", "2i", 0.4703, 0.699, 0.1877], ["C", "2i", 0.4595, 0.9088, 0.7537], ["H", "2i", 0.0032, 0.8255, 0.1007], ["H", "2i", 0.0199, 0.3772, 0.5684], ["H", "2i", 0.0825, 0.0927, 0.1565], ["H", "2i", 0.0998, 0.65, 0.905], ["H", "2i", 0.1444, 0.3655, 0.9906], ["H", "2i", 0.1527, 0.893, 0.5034], ["H", "2i", 0.1844, 0.5703, 0.1637], ["H", "2i", 0.2477, 0.8414, 0.9967], ["H", "2i", 0.2633, 0.2863, 0.236], ["H", "2i", 0.3173, 0.101, 0.0474], ["H", "2i", 0.2876, 0.8781, 0.7244], ["H", "2i", 0.3495, 0.7577, 0.2478], ["H", "2i", 0.3851, 0.9928, 0.8051], ["H", "2i", 0.423, 0.5773, 0.0559], ["H", "2i", 0.4113, 0.2272, 0.8617], ["H", "2i", 0.403, 0.3888, 0.7652], ["H", "2i", 0.5008, 0.2852, 0.1274], ["O", "2i", 0.0983, 0.1365, 0.682], ["O", "2i", 0.1936, 0.0866, 0.3832], ["O", "2i", 0.2703, 0.5034, 0.4124], ["N", "2i", 0.1966, 0.3191, 0.5506], ["N", "2i", 0.4987, 0.8885, 0.4076], ["F", "2i", 0.2532, 0.6439, 0.6325]], "relaxed_in": "r²SCAN+rVV10", "starting_structure": "a measured one from the Crystallography Open Database"}, "ground_state": {"method": "r²SCAN+rVV10", "program": "our DFT code", "energy_above_hull_meV_per_atom": 176, "magnetic_order": "none"}, "notes_on_the_results": {"notes": ["The remaining notes are on the crystal's structure and ground state.", "Its volume ends 6% smaller than in the measured structure from which it began. The calculation leaves out thermal and zero-point expansion."]}, "run_times": {"this_property": ["Our DFT code, r²SCAN+rVV10 single point with Bader charges (70 atoms, 80 k-points): 58 s on 16 vCPUs (Intel Xeon)."]}}